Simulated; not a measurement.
{"formula": "K2Au2P2Se6", "space_group": "C2/m", "property": "Seebeck coefficient against doping and temperature", "of": {"carriers": "electrons"}, "method": {"name": "Boltzmann equation at a constant relaxation time, on r²SCAN's bands with spin–orbit coupling and without rVV10", "program": "The DFT code and BoltzTraP2 26.3.1", "known_error": "In our only tests with gaps over 1 eV in r²SCAN, on three oxides and TiCoSb, whose gaps reach 2.2 eV, it fell short of all 14 measured coefficients, typically by a third."}, "notes": ["BoltzTraP2 interpolated the bands from 354 k-points that symmetry leaves distinct, and misses further points near the edges by about 1 meV.", "Each mass is that of one parabolic band with as many electrons and the same conductivity or Seebeck coefficient.", "The values without an axis are for grains of all orientations side by side. In so low a symmetry the axes are the conductivity's principal ones, which are found anew at each doping and temperature.", "While one sign of carrier conducts, the coefficient depends on how the relaxation time changes with energy, and not on its length. The second set of values has scattering in proportion to the density of states, which in doped crystals missed measurements by more, nearly always falling short, and sometimes had the wrong sign.", "The highest power factor is sought among the dopings of 10¹⁷ to 10²¹ per cm³ that give the coefficient the carriers' own sign, and leave the Fermi level within 0.5 eV of the gap.", "Doping only moves the Fermi level in the static crystal's bands, which is crude at 10²¹ per cm³. Phonon drag and polarons are left out, and whether the crystal can be so doped or so heated isn't calculated.", "The remaining notes are on the crystal's structure and ground state.", "The gap in r²SCAN+rVV10 is typically 20 to 30% too narrow, by our tests."], "caution": "Some of these results are doubtful; see the notes after them.", "structure": {"cell": {"a": 12.111, "b": 7.197, "c": 8.119, "beta": 115.47}, "sites": [["K", "4i", 0.2, 0, 0.7439], ["Au", "4g", 0, 0.2392, 0], ["P", "4i", 0.4767, 0, 0.3498], ["Se", "4i", 0.2822, 0, 0.1941], ["Se", "8j", 0.0759, 0.2463, 0.3283]], "relaxed_in": "r²SCAN+rVV10", "starting_structure": "a calculated one from the Materials Project"}, "values": {"net_doping_per_cm3": [1e+18, 1e+19, 1e+20, 1e+21], "seebeck_coefficient_microvolt_per_K": {"300 K": [-434, -242, -92, -28], "600 K": [-539, -343, -168, -53], "900 K": [-601, -407, -220, -76]}, "seebeck_coefficient_with_scattering_by_density_of_states_microvolt_per_K": {"300 K": [-373, -185, -43, -19], "600 K": [-466, -271, -98, -30], "900 K": [-525, -329, -147, -39]}, "seebeck_coefficient_by_axis_microvolt_per_K": {"best conducting": {"300 K": [-438, -246, -99, -27], "600 K": [-547, -352, -176, -52], "900 K": [-609, -414, -227, -74]}, "second": {"300 K": [-429, -237, -88, -31], "600 K": [-532, -337, -162, -58], "900 K": [-596, -401, -216, -82]}, "third": {"300 K": [-425, -232, -70, -28], "600 K": [-510, -314, -134, -53], "900 K": [-568, -375, -192, -75]}}, "conductivity_over_relaxation_time_1e18_per_ohm_m_s": {"300 K": [0.079, 0.78, 7.0, 47], "600 K": [0.07, 0.69, 6.4, 46], "900 K": [0.063, 0.62, 5.9, 44]}, "conductivity_over_relaxation_time_by_axis_1e18_per_ohm_m_s": {"best conducting": {"300 K": [0.14, 1.4, 13, 100], "600 K": [0.13, 1.3, 13, 97], "900 K": [0.12, 1.2, 12, 93]}, "second": {"300 K": [0.058, 0.57, 4.8, 30], "600 K": [0.049, 0.48, 4.4, 30], "900 K": [0.042, 0.42, 3.9, 29]}, "third": {"300 K": [0.039, 0.38, 2.9, 11], "600 K": [0.03, 0.29, 2.4, 12], "900 K": [0.023, 0.23, 2.0, 11]}}, "undoped_seebeck_coefficient_microvolt_per_K": {"600 K": -531, "900 K": -387}, "undoped_seebeck_coefficient_with_scattering_by_density_of_states_microvolt_per_K": {"600 K": -954, "900 K": -642}, "undoped_seebeck_coefficient_by_axis_microvolt_per_K": {"best conducting": {"600 K": -522, "900 K": -391}, "second": {"600 K": -631, "900 K": -474}, "third": {"600 K": -424, "900 K": -235}}, "undoped_conductivity_over_relaxation_time_1e18_per_ohm_m_s": {"600 K": 5.2e-05, "900 K": 0.0052}, "undoped_conductivity_over_relaxation_time_by_axis_1e18_per_ohm_m_s": {"best conducting": {"600 K": 9.9e-05, "900 K": 0.01}, "second": {"600 K": 3.5e-05, "900 K": 0.0033}, "third": {"600 K": 2.4e-05, "900 K": 0.0021}}, "undoped_carriers_of_each_sign_per_cm3": {"600 K": 560000000000000.0, "900 K": 6.2e+16}, "fermi_level_above_the_conduction_band_bottom_eV": {"300 K": [-0.07, 0.0, 0.11, 0.38], "600 K": [-0.19, -0.07, 0.08, 0.37], "900 K": [-0.34, -0.16, 0.04, 0.36]}, "conductivity_mass_in_electron_masses": {"300 K": [0.36, 0.36, 0.4, 0.6], "600 K": [0.4, 0.41, 0.44, 0.61], "900 K": [0.45, 0.46, 0.48, 0.63]}, "seebeck_mass_in_electron_masses": {"300 K": [0.63, 0.63, 0.71, 0.93], "600 K": [0.71, 0.72, 0.78, 0.9], "900 K": [0.78, 0.79, 0.82, 0.87]}, "highest_power_factor_over_relaxation_time_1e10_W_per_m_K2_s": {"300 K": 6.1, "600 K": 20, "900 K": 34}, "doping_at_that_power_factor_per_cm3": {"300 K": 6e+19, "600 K": 3e+20, "900 K": 3e+20}, "seebeck_coefficient_at_that_power_factor_microvolt_per_K": {"300 K": -121, "600 K": -114, "900 K": -140}, "gap_of_these_bands_eV": 1.24}, "ground_state": {"method": "r²SCAN+rVV10", "program": "dft", "energy_above_hull_meV_per_atom": 0, "magnetic_order": "none"}, "notes_on_the_results": {"notes": ["The bands have a gap of 1.24 eV, against a gap of 1.27 eV without spin–orbit coupling.", "Within 0.3 eV of their bottom, the conduction bands have minima at a point near k = (0.37, 0, −0.52) (2 valleys). Here k is in the reciprocal axes of the conventional cell. Valleys with a barrier of under 15 meV between them count as one.", "The undoped values hang on the gap, and the coefficient above all on the assumption that electrons and holes have the same relaxation time. At 600 and 900 K they hold only for a perfect crystal, since a real one's defects can outnumber so few carriers. At 600 K the coefficient can be tens of μV/K off, since the sums count no state over 18 kT from the Fermi level. At 300 K the gap is too wide for the sums to give them."]}, "run_times": {"this_property": ["r²SCAN single point, 2 runs (12 atoms): 13 s (30 k-points) and 25 s (135 k-points) on 4 vCPUs (AMD EPYC).", "r²SCAN single point with band energies (12 atoms, 30 k-points, bands at 70 k-points): 10 s on 16 vCPUs (AMD EPYC).", "r²SCAN single point with band energies, 2 runs (12 atoms, 30 k-points): 14 s (bands at 34 k-points) and 17 s (bands at 30 k-points) on 4 vCPUs (AMD EPYC).", "r²SCAN+SOC single point with band energies, 3 runs (12 atoms, 30 k-points): from 29 s (bands at 40 k-points) to 1.8 min (bands at 203 k-points) on 16 vCPUs (Intel Xeon), summing to 3.9 min.", "BoltzTraP2, band interpolation and Boltzmann transport (12 atoms, 9 bands, 354 irreducible k-points): 5 s on 4 vCPUs (AMD EPYC).", "BoltzTraP2, band interpolation and search for valleys (12 atoms, 9 bands, 354 irreducible k-points): 4 s on 4 vCPUs (AMD EPYC).", "Together these used 70 vCPU-minutes."]}}